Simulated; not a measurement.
{"formula": "Sr2In2O5", "space_group": "Ima2", "property": "point defect", "of": {"defect": "interstitial O"}, "method": {"name": "HSE06 supercell at one k-point, with the atoms held where r²SCAN left them after a search in PBEsol, and corrected for its size", "program": "VASP 6.6.1, with our DFT code for the band gap and the permittivities, and pydefect 0.10.1 for the correction", "known_error": "This sort of defect wasn't checked systematically, but donors' levels deeper than 0.1 eV were 0.3 eV from measured ones on average, and anion vacancies' 0.5 eV; it binds localised holes less deeply than our study in r²SCAN, by up to 2 eV in the widest gaps."}, "notes": ["Charges from 0 to −2 were calculated, in a supercell of 90 atoms whose images lie 12.2 Å apart. There, at one mean-value k-point, away from Γ, VASP relaxed nine defect structures with PBEsol, and then, with r²SCAN, the best at each charge that the defect held. A relaxation stops, often at its first step in the second functional, once it is predicted to gain under 4 meV more in the first or 8 meV in the second, and that gain is counted. One that runs out of steps may have up to 50 meV left. The size correction (after Kumagai and Oba) uses a static permittivity of 11.4 to 15.8 by axis.", "Only its likeliest places were calculated, so a lower one may have been missed. Only the nearest neighbours are listed, so longer bonds may be left out.", "The remaining notes are on the crystal's structure and ground state.", "The gap of an oxide of Zn, Cd, In or tetravalent Sn in r²SCAN is often half the real one."], "caution": "Some of these results are doubtful; see the notes after them.", "structure": {"cell": {"a": 15.862, "b": 6.066, "c": 5.837}, "sites": [["Sr", "8c", 0.107, 0.025, 0], ["In", "4a", 0, 0, 0.4866], ["In", "4b", 0.25, 0.5634, 0.028], ["O", "4b", 0.25, 0.6178, 0.3858], ["O", "8c", 0.0161, 0.7442, 0.2403], ["O", "8c", 0.1385, 0.0782, 0.4436]], "relaxed_in": "r²SCAN", "starting_structure": "a measured one from the Crystallography Open Database"}, "values": {"host_band_gap_eV": 2.3, "stable_charges": [0, -2], "further_charges_may_be_stable": true, "transition_levels": [{"charges": "0/-2", "above_valence_band_eV": 0.99, "below_conduction_band_eV": 1.31}]}, "ground_state": {"method": "r²SCAN", "program": "our DFT code", "energy_above_hull_meV_per_atom": 46, "magnetic_order": "none"}, "notes_on_the_results": {"notes": ["VASP then ran HSE06 on four of the defect's structures and on the perfect cell, with the atoms held. Those are the states that were stable in r²SCAN or might become so, and the hybrid hasn't tested any other charge. The valence-band top is the perfect cell's highest level, moved by r²SCAN's step from its k-point to the true top, and the gap of 2.3 eV is HSE06's by our DFT code.", "As the Fermi level rises through the gap, the defect's charge goes from 0 to −2. (0/−2) lies 0.99 eV above the valence-band top and 1.31 eV below the conduction-band bottom. It takes more than one electron at once (negative U), and there the charge −1 lies 0.33 eV higher. No positive state was found to be stable in the gap.", "Counting from the valence-band top, the study from r²SCAN's energies, in the same gap, has (0/−1) unsettled at 0.68 eV; (−1/−2) at 1.00 eV. That study's energy at a charge of −1 isn't plain r²SCAN's, whose self-interaction tends to spread a carrier. The trapped hole's energy is taken from its orbital, as calculated in the same structure without that carrier.", "At a charge of −2, it has 2 In at 2.14 to 2.21 Å and 2 Sr at 2.52 Å. At a charge of 0, it has 1 O at 1.55 Å.", "At a charge of 0, HSE06 leaves a force of 1.0 eV/Å, net of any in the perfect cell, on an atom, so that state might gain up to some tenths of an eV by relaxing. With self-interaction taken out, the study in r²SCAN traps a hole 1.00 eV from the valence-band top, at a charge of −1. Methods can differ by half an eV or more on such a carrier, even on one structure.", "No run was made at a positive charge, since the search stops where PBEsol shows no level of the defect's own for more holes, so such a state isn't ruled out."]}, "run_times": {"this_property": ["Our DFT code, r²SCAN single point (18 atoms, 32 k-points): 14 s on 4 vCPUs (Intel Xeon 6975P-C).", "Our DFT code, HSE06 single point (18 atoms, 64 k-points): 2.0 min on 16 vCPUs (AMD EPYC).", "Our DFT code, r²SCAN single point with band energies (18 atoms, 64 k-points, bands at 4 k-points): 25 s on 4 vCPUs (Intel Xeon).", "Our DFT code, r²SCAN DFPT Γ-point phonons, permittivity and Born charges with their ground state (18 atoms, 120 k-points, further k-points of its own for the field's response): 1.8 min on 16 vCPUs (AMD EPYC).", "pydefect, finite-size charge corrections, 18 runs: 2 to 4 s each on 4 vCPUs, summing to 40 s.", "Its runs, timed or not, include those on the perfect crystal, and the semilocal search for the defect's structures."]}}